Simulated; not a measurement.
{"formula": "LaIr3Pd2", "space_group": "P6/mmm", "property": "optical response and colour of a metal", "method": {"name": "r²SCAN", "program": "dft", "known_error": "In our tests on 21 metals, its reflectance near 633 nm missed the measured one by 4 percentage points in the median, but by 19 to 28 in copper, TiN and AuAl₂, and in an earlier test by 38 in VN."}, "notes": ["The spectrum is that of independent particles, without local fields or spin–orbit coupling. The free electrons' damping isn't calculated, but taken as 0.1 eV. The transitions between bands are smeared by 0.1 eV, and their lifetimes, which would smooth peaks and dips, are left out.", "A reflectance is a flat surface's at normal incidence, and the colour is that of its mirror reflection in daylight. They and ε are means over polarisations. The film is free-standing and has that mean ε, and the sunlight is AM1.5G. The sphere is far smaller than the wavelength, and a value for a range is a mean over photon energy. The dip is the lowest clear local minimum from 390 to 750 nm, and its place is only rough.", "r²SCAN misplaces the f levels of La, so the transitions from or to them are unreliable.", "The lowest plasmon is taken as the first energy at which ε₁ rises through zero with an ε₂ under 2, or under 5 if that zero is sharp. The strongest peak of energy loss can lie far higher. Over 8 eV ε₁ often grazes zero, so the plasmon can be many eV wide, and another zero could have counted. Its energy hasn't been tested against measurement."], "values": {"unscreened_plasma_energy_of_free_electrons_eV": 4.96, "least_unscreened_plasma_energy_over_polarisations_eV": 4.39, "polarisation_of_plasmon_and_onset": "across c", "lowest_plasmon_eV": 10.47, "interband_onset_eV": null, "reflectance_percent": {"450 nm": 60, "550 nm": 67, "633 nm": 65, "650 nm": 66}, "permittivity_at_633_nm": {"ε1": -10, "ε2": 26}, "dip_in_reflectance": {"wavelength_nm": 400, "reflectance_percent": 53}, "interband_ε2": {"0.5 eV": 82, "0.75 eV": 64, "1 eV": 44, "1.25 eV": 45, "1.5 eV": 41, "2 eV": 26, "3 eV": 13, "5 eV": 7.6}, "plasmonic_quality_−ε1/ε2_at_633_nm": 0.38, "colour_CIELAB": {"L*": 85, "a*": -2, "b*": 5, "C*": 6}, "sunlight_absorbed_by_an_opaque_piece_percent": 32, "daylight_through_a_10_nm_film_percent": 17, "width_of_hyperbolic_range_eV": 0.0, "absorption_of_a_small_sphere_in_water_um2_per_um3": {"400 to 700 nm": 14, "700 to 1350 nm": 3.3}, "mean_interband_ε2_from_800_to_2500_nm": 53}, "structure": {"cell": {"a": 5.308, "c": 4.388}, "sites": [["La", "1a", 0, 0, 0], ["Ir", "3g", 0.5, 0, 0.5], ["Pd", "2c", "1/3", "2/3", 0]], "relaxed_in": "r²SCAN", "starting_structure": "a calculated one from the Alexandria database"}, "ground_state": {"method": "r²SCAN", "program": "dft", "energy_above_hull_meV_per_atom": 56, "magnetic_order": "none"}, "notes_on_the_results": {"notes": ["The free electrons' plasma energy is 4.96 eV (5.2 across c and 4.4 along c). The plasmon is given for light polarised across c, where the crystal conducts best. With the transitions between bands, the lowest plasmon lies at 10.47 eV, where that polarisation's ε₁ rises through zero and ε₂, with the free electrons' part, is 1.8.", "For light polarised across c, the ε₂ of the transitions between bands is already over 1 at 0.3 eV, the lowest energy that is looked at, so no onset is given. A clear window, in which it stays under 1 just above the plasmon, is looked for only where the plasmon lies under 5 eV.", "At 633 nm, depending on the polarisation, it reflects 62% across c and 71% along c, a contrast of 9 points.", "The absorption of a small sphere of it in water has no strong, clear peak between 0.5 and 5 eV, but rises to 70 μm² per μm³ by 5 eV. The sphere's plasmon needs ε₁ near −3.5 and a small ε₂.", "From 1.42 eV to 1.64 eV, ε₁ is negative for one polarisation and positive for another. But to count as hyperbolic it has to be larger in size than ε₂ in both, and no such range is 0.05 eV wide. Within that stretch it comes nearest at 1.52 eV, where ε is −20 + 39i across c and 5.0 + 43i along c."]}, "run_times": {"this_property": ["r²SCAN single point with independent-particle optics (6 atoms, 640 k-points, 119 bands, k·p interpolation between the k-points): 59 s on 4 vCPUs (AMD EPYC)."]}}